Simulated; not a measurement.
{"formula": "Sr3Ge2B6O16", "space_group": "P-1", "property": "point defect", "of": {"defect": "Ge on B's site", "site": ["B", "2i", 0.2707, 0.7422, 0.3042]}, "method": {"name": "r²SCAN supercell at one k-point, searched from several starting structures in PBEsol, relaxed in VASP, given its energies by single points in our DFT code, corrected for its size, and set against HSE06's band edges", "program": "VASP 6.6.1 for the supercells' structures, with our DFT code for their energies, our DFT code for the band edges and the permittivity, and pydefect 0.10.1 for the correction", "known_error": "This sort of defect wasn't checked systematically, but donors' levels deeper than 0.1 eV were 0.4 eV from measured ones on average, and anion vacancies' 0.6 eV; formation energies were 0.5 eV off for Schottky and Frenkel pairs, nearly all in halides, and a like calculation of neutral oxygen vacancies was 0.8 eV off. All those tests but the oxygen vacancies' had VASP's energies for the supercells, and not our DFT code's. The cells weren't relaxed again in our DFT code, which would usually change the energies only slightly."}, "notes": ["The remaining notes are on the crystal's structure and ground state.", "The gap in r²SCAN is typically 20 to 30% too narrow, by our tests."], "caution": "Some of these results are doubtful; see the notes after them.", "structure": {"cell": {"a": 5.005, "b": 7.343, "c": 8.483, "alpha": 76.49, "beta": 77.2, "gamma": 89.74}, "sites": [["Sr", "1a", 0, 0, 0], ["Sr", "2i", 0.0967, 0.593, 0.7575], ["Ge", "2i", 0.2991, 0.1856, 0.553], ["B", "2i", 0.2707, 0.7422, 0.3042], ["B", "2i", 0.46, 0.3117, 0.9606], ["B", "2i", 0.4611, 0.0903, 0.2409], ["O", "2i", 0.0293, 0.3074, 0.6406], ["O", "2i", 0.1869, 0.3216, 0.9883], ["O", "2i", 0.266, 0.1827, 0.3535], ["O", "2i", 0.2935, 0.9639, 0.6885], ["O", "2i", 0.3312, 0.9347, 0.2043], ["O", "2i", 0.3748, 0.6112, 0.1974], ["O", "2i", 0.3871, 0.704, 0.454], ["O", "2i", 0.409, 0.7719, 0.9147]], "relaxed_in": "r²SCAN", "starting_structure": "a measured one from the Crystallography Open Database"}, "values": {"host_band_gap_eV": 6.61, "stable_charges": [1, -1], "transition_levels": [{"charges": "+1/-1", "above_valence_band_eV": 4.19, "below_conduction_band_eV": 2.42}], "formation_energy_with_fermi_level_at_valence_band_top_eV": {"+1": -2.49, "0": 2.29, "-1": 5.89}, "formation_energy_with_fermi_level_in_mid_gap_eV": 0.82, "growth_for_these_energies": {"favours_the_defect": "most", "chemical_potentials_from_elements_at_0_K_eV": {"Ge": 0.0, "B": -2.61}, "in_equilibrium_with": ["elemental Ge", "solid SrGeO₃ from the Materials Project", "solid SrGe₄O₉ from the Materials Project"]}, "opposite_growth": {"chemical_potentials_from_elements_at_0_K_eV": {"Ge": -3.53, "B": -5.08}, "in_equilibrium_with": ["O₂ gas at 1000 K and 1 bar", "solid SrB₄O₇ from the Materials Project", "solid SrB₂O₄ from the Materials Project"], "adds_to_formation_energy_eV": 1.06}}, "ground_state": {"method": "r²SCAN", "program": "our DFT code", "energy_above_hull_meV_per_atom": 0, "magnetic_order": "none"}, "notes_on_the_results": {"notes": ["Charges from +1 to −1 were calculated, in a supercell of 108 atoms whose images lie 10.2 Å apart. There, at one mean-value k-point, away from Γ, VASP relaxed 14 defect structures with PBEsol, and then, with r²SCAN, the best at each charge that the defect held. A relaxation stops, often at its first step in the second functional, once it is predicted to gain under 4 meV more in the first or 8 meV in the second, and that gain is counted. One that runs out of steps may have up to 50 meV left. The size correction (after Kumagai and Oba) uses a static permittivity of 7.4 to 9.2 by axis. Of three sites it is on the one that is lowest at a charge of +1, by 0.21 and 0.65 eV in PBEsol. Its other charges were started only there, and on another site its levels may differ.", "Aligned by the mean electrostatic potential, HSE06's valence-band top lies 0.87 eV below r²SCAN's, and its conduction-band bottom 0.36 eV above r²SCAN's, whose gap is 5.38 eV with the supercell's settings. Unless it is said below, a deep level stays put while those edges move, so its depth changes by that edge's shift.", "The formation energies and levels are from single points in our DFT code with r²SCAN, at the same k-point, on the structures that VASP relaxed: the perfect cell's and the defect's at charges of +1, 0 and −1. The elements' energies are our DFT code's too, as the chemical potentials are. The structures, the spins and the orbitals that decide which states count are VASP's. So are r²SCAN's own gap and band edges above.", "The level (+1/−1) takes more than one electron at once (negative U), and there the charge 0 lies 0.58 eV higher.", "At a charge of +1, it has 4 O at 1.75 Å, where B had 4 O at 1.46 to 1.49 Å. At a charge of −1, it has 3 O at 1.85 to 1.89 Å, where B had 4 O at 1.46 to 1.49 Å (of which 1 O is now 2.89 Å away), and lies 0.5 Å off the site, and one O atom has moved 1.8 Å away from the defect's site.", "O₂ is taken as no richer than at 1000 K and 1 bar, and all else is at 0 K. With the Fermi level less than 2.49 eV above the valence-band top, or less than 0.71 eV below the conduction-band bottom, its energy is below zero, so it would form until it had pushed the Fermi level back. The supercell's shape and volume were held, and the strain around this Ge reaches its images, so the formation energies may be too high or too low.", "Only the nearest neighbours are listed, so longer bonds may be left out. HSE06 often makes so wide a gap too narrow, by a few tenths of an eV or, in the widest, by over 2 eV, so levels may lie further from one edge or both than is given, and one just inside the true gap may be missed. The edges' error also passes into the formation energies of charged states, and of those with a shallow or localised carrier."]}, "run_times": {"this_property": ["Our DFT code, r²SCAN single point (27 atoms, 36 k-points): 20 s on 4 vCPUs (Intel Xeon).", "Our DFT code, HSE06 single point with band energies (27 atoms, 24 k-points, bands at 1 k-point): 2.9 min on 16 vCPUs (Intel Xeon).", "Our DFT code, r²SCAN single point with band energies (27 atoms, 72 k-points, bands at 4 k-points): 16 s on 16 vCPUs (Intel Xeon).", "Our DFT code, r²SCAN DFPT Γ-point phonons, permittivity and Born charges with their ground state (27 atoms, 36 k-points, further k-points of its own for the field's response): 73 s on 16 vCPUs (AMD EPYC).", "pydefect, finite-size charge corrections, 15 runs: 2 to 4 s each on 4 vCPUs, summing to 35 s.", "Our DFT code, r²SCAN single point, 4 runs (108 atoms, 1 k-point): from 53 s (charged cell) to 94 s (spin-polarised) on 4 vCPUs (Intel Xeon), summing to 4.5 min.", "Its runs, timed or not, include those on the perfect crystal, and any on an element, but not those behind its hull of competing phases."]}}